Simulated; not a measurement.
{"formula": "NaCrGe2Cl8", "space_group": "P-1", "property": "Bader charges", "method": {"name": "r²SCAN+U+rVV10 (U = 1 eV on Cr), with Bader's analysis of the density", "program": "our DFT code", "known_error": "In our tests on over 100 crystals, our DFT code's and VASP's mean charges of an element differed by 0.01 e in the median, and by about 0.3 e at most, in perchlorates, where our DFT code's match a calculation with all the electrons."}, "notes": ["Sites are numbered by element in the order of the structure's list, and are given only where an element's atoms differ by 0.05 e or more.", "A Bader charge is not an oxidation state: in a salt it's usually smaller, and in an alloy it also counts how the atoms share the space.", "Our own script averages the atoms' charges, and gives any maximum of the density on a bond between two like atoms of a non-metal or metalloid to those atoms.", "The remaining notes are on the crystal's structure and ground state.", "In our tests on five chlorides and bromides, the gap in r²SCAN with a U was up to 1.5 eV too narrow.", "r²SCAN+U+rVV10 can choose the wrong magnetic order, or give one to a crystal that really has none."], "caution": "The crystal's structure or ground state is in some doubt; see the notes after the results.", "values": {"mean_charges_e": {"Na": 0.89, "Cr": 1.66, "Ge": 1.19, "Cl": -0.62}, "charges_of_unlike_sites_e": {"Cl1": -0.59, "Cl2": -0.66, "Cl3": -0.61, "Cl4": -0.6}, "mean_basin_volumes_Å3": {"Na": 9.5, "Cr": 9.2, "Ge": 19.1, "Cl": 29.4}}, "structure": {"cell": {"a": 5.836, "b": 6.762, "c": 7.53, "alpha": 94.75, "beta": 98.43, "gamma": 94.09}, "sites": [["Na", "1a", 0, 0, 0], ["Cr", "1b", 0, 0, 0.5], ["Ge", "2i", 0.4788, 0.5961, 0.2653], ["Cl", "2i", 0.1751, 0.7019, 0.4378], ["Cl", "2i", 0.2191, 0.1745, 0.3198], ["Cl", "2i", 0.2604, 0.643, -0.0038], ["Cl", "2i", 0.2961, 0.0848, 0.7537]], "relaxed_in": "r²SCAN+U+rVV10 (U = 1 eV on Cr)", "starting_structure": "a calculated one from the Alexandria database"}, "ground_state": {"method": "r²SCAN+U+rVV10", "program": "our DFT code", "energy_above_hull_meV_per_atom": 52, "magnetic_order": "ferromagnetic", "kind_of_order_is_decided_in_this_method": false}, "notes_on_the_results": {"notes": ["The remaining notes are on the crystal's structure and ground state.", "The magnetic order is undecided, since the lowest states are too close to rank with confidence."]}, "run_times": {"this_property": ["Our DFT code, r²SCAN+U+rVV10 single point with Bader charges (12 atoms, 144 k-points, spin-polarised): 52 s on 16 vCPUs (Intel Xeon)."]}}